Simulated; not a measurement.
{"formula": "La4PdZn3", "space_group": "P4/mmm", "property": "relaxed structure and formation energy", "method": {"name": "r²SCAN", "program": "dft", "known_error": "On alloys and other crystals with few anions or none in our tests, it missed measured formation enthalpies by 0.05 eV per atom and volumes by 1.5% on average. Its competing phases and elements may have used any of our builds. Put on one zero, their energies agreed within 0.13 meV per atom in nine of ten, but about one magnetic run in fifty ended in another state."}, "notes": ["A learned potential took the relaxation's first steps, and DFT finished it. No distortion of lower symmetry was looked for, except any that an order of spins or orbitals brings, so the crystal may be unstable against one.", "The hull is built from a list of measured and predicted phases of these elements, in the same method. Most of those were relaxed by a learned potential and then loosely by DFT, which in a few left the potential's cell as it was.", "In our tests the cohesive energies of 22 transition metals missed by 0.4 eV per atom on average, and a compound carries its elements' errors in proportion.", "The states at the Fermi level are averaged over about 0.1 eV.", "A label such as La1 counts that element's sites, in the structure's order.", "The formation energy is relative to double hcp La, fcc Pd (ferromagnetic in r²SCAN, unlike the real metal; the moments lower that metal by about 10 meV per Pd atom) and hcp Zn.", "Our list of phases has no other structure of this formula, so none was compared."], "values": {"formation_energy_eV_per_atom": -0.438, "energy_above_hull_meV_per_atom": 19, "cohesive_energy_eV_per_atom": 3.47, "band_gap_eV": 0.0, "states_at_fermi_level_per_eV_per_atom": 0.87, "unenhanced_sommerfeld_coefficient_mJ_per_K2_per_mol_of_atoms": 2.06, "density_g_per_cm3": 6.84, "volume_Å3_per_atom": 26.03, "magnetic_order": "none", "dimensions_of_bonding": 3, "is_polar": false, "nearest_neighbours_Å": {"La–Pd": 3.18, "La–Zn": 3.23}, "neighbours": {"La1": "4 Pd at 3.18 Å, 4 Zn at 3.28 Å and 6 La (1 at 3.52, 4 at 3.75 and 1 at 3.77 Å)", "La2": "8 Zn (4 at 3.23 and 4 at 3.24 Å) and 6 La (1 at 3.73, 4 at 3.75 and 1 at 3.77 Å)", "Pd": "8 La at 3.18 Å [cube]", "Zn1": "8 La at 3.24 Å", "Zn2": "8 La (4 at 3.23 and 4 at 3.28 Å)"}, "shortest_distances_of_other_pairs_Å": {"Pd–Zn": 3.69, "Zn–Zn": 3.71, "Pd–Pd": 3.75}, "lowest_mixture_of_other_formulas": [{"formula": "LaZn", "space_group": "Pm-3m", "share_of_atoms": 0.75, "formation_energy_eV_per_atom": -0.329, "structure_is_from": "the Materials Project"}, {"formula": "LaPd", "space_group": "Cmcm", "share_of_atoms": 0.25, "formation_energy_eV_per_atom": -0.844, "structure_is_from": "the Materials Project"}], "energy_above_that_mixture_meV_per_atom": 19}, "structure": {"cell": {"a": 3.751, "c": 14.796}, "sites": [["La", "2g", 0, 0, 0.119], ["La", "2g", 0, 0, 0.3739], ["Pd", "1c", 0.5, 0.5, 0], ["Zn", "1d", 0.5, 0.5, 0.5], ["Zn", "2h", 0.5, 0.5, 0.2492]], "relaxed_in": "r²SCAN", "before_relaxation": {"source": "a calculated one from the Alexandria database", "space_group": "P4/mmm", "cell": {"a": 3.769, "c": 14.78}, "sites": [["La", "2g", 0, 0, 0.1185], ["La", "2g", 0, 0, 0.3733], ["Pd", "1c", 0.5, 0.5, 0], ["Zn", "1d", 0.5, 0.5, 0.5], ["Zn", "2h", 0.5, 0.5, 0.2495]]}}, "notes_on_the_results": {"notes": ["The relaxed crystal is itself among the listed phases, one from Alexandria.", "No lower state came from starting with parallel or opposed spins."]}, "run_times": {"relaxation_and_ground_state": ["The learned potential PET-MAD, first guess at the structure, which DFT may not use (8 atoms): 21 s on 4 vCPUs (AMD EPYC).", "r²SCAN single point, 16 runs: from 8 s (8 atoms, 196 k-points, light settings) to 71 s (8 atoms, 196 k-points, spin-polarised, light settings) on 4 vCPUs (AMD EPYC), summing to 7.5 min.", "r²SCAN single point, 2 runs (16 atoms, spin-polarised, light settings): 10 s (100 k-points) and 22 s (128 k-points) on 16 vCPUs (AMD EPYC).", "r²SCAN relaxation (8 atoms, 196 k-points, 5 steps): 20 s on 4 vCPUs (AMD EPYC).", "r²SCAN single point with band energies (8 atoms, 256 k-points, bands at 123 k-points): 11 s on 16 vCPUs (AMD EPYC).", "Together these used 44 vCPU-minutes."]}}